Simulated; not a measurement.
{"formula": "CrRu5Ir6", "space_group": "Cmmm", "property": "orbital make-up of the electronic states", "method": {"name": "r²SCAN, with Löwdin's projections of the states", "program": "our DFT code", "known_error": "In our tests on 61 crystals, our DFT code and VASP agreed within 0.05 eV on a centre and 1 point on a share nine times in ten, but another choice of orbitals often changes a share by 10 to 60% of itself, and typically moves a centre by 0.1 eV, or by 0.3 for an early metal's d and 0.7 for a metal's p."}, "notes": ["Our DFT code projects the states on free atoms' orbitals, made orthogonal by Löwdin's method, and our own script averages over energy, so counts and shares are approximate.", "A shell's centre is the mean energy of the middle 80% of its filled states, over all its element's atoms, and its marks are the means around their 10% and 90% points. Its count includes its share of the bonds, so a formally empty shell has one too.", "Energies are from the Fermi level, and states are counted down to −12 eV, or −17 for Cr 3d. A shell may have gaps between its marks, so its centre is a mean and needn't be a level. Weight in a distant band can pull a mark far out, and the centre too.", "Densities of states are of both spins, and are converged to about 5%, except beside narrow peaks and in dips. Those at the Fermi level are averaged over about 0.1 eV, so beside a steep edge they take in its tail.", "The rest of the states lies in shells that aren't named, such as most elements' outer s, or in no orbital, as between the atoms. Most metals' empty p shells aren't projected on, so their neighbours' counts and shares take in part of that weight.", "These states are calculated without spin–orbit coupling, which would split Ir 5d.", "The remaining notes are on the crystal's structure and ground state.", "r²SCAN puts the magnetic metals Cr, Fe and Co too low in energy beside many of their compounds, so one that has been made can seem unstable, most of all where that element is among its competing phases.", "r²SCAN can give a metal moments that are too large, or that the real one lacks, and can choose the wrong order."], "structure": {"cell": {"a": 3.808, "b": 11.435, "c": 7.614}, "sites": [["Cr", "2a", 0, 0, 0], ["Ru", "2d", 0, 0, 0.5], ["Ru", "4i", 0, 0.3308, 0], ["Ru", "4j", 0, 0.3336, 0.5], ["Ir", "4l", 0, 0.5, 0.251], ["Ir", "8n", 0, 0.1661, 0.249]], "relaxed_in": "r²SCAN", "starting_structure": "a calculated one from the Alexandria database"}, "values": {"filled_shells": {"Cr 3d": {"electrons_per_atom": 4.9, "centre_eV": -2.34, "lower_mark_eV": -5.4, "upper_mark_eV": -0.6}, "Ru 4d": {"electrons_per_atom": 7.2, "centre_eV": -3.27, "lower_mark_eV": -6.2, "upper_mark_eV": -0.7}, "Ir 5d": {"electrons_per_atom": 7.8, "centre_eV": -3.83, "lower_mark_eV": -6.3, "upper_mark_eV": -1.1}}, "states_at_the_fermi_level_per_eV_per_atom": 0.89, "mean_states_per_eV_per_atom_in_ranges_from_the_fermi_level": {"−1.5 to 0 eV": 1.03, "−0.3 to 0 eV": 0.83, "0 to 0.3 eV": 0.88, "0 to 1.5 eV": 1.07}, "shares_at_the_fermi_level_percent": {"Ru 4d": 49, "Ir 5d": 36, "Cr 3d": 8, "the rest": 6}, "states_at_the_fermi_level_per_eV_per_atom_of_its_element": {"Cr 3d": 0.86, "Ru 4d": 1.05, "Ir 5d": 0.64}}, "ground_state": {"method": "r²SCAN", "program": "our DFT code", "energy_above_hull_meV_per_atom": 56, "magnetic_order": "antiferromagnetic"}, "notes_on_the_results": {"notes": ["Within 1.5 eV of the Fermi level the density of states, per eV and atom and averaged over about 0.1 eV, is highest (1.41) at +1.10 eV. Within 1.5 eV of the Fermi level it is lowest (0.81) at −0.10 eV."]}, "run_times": {"this_property": ["Our DFT code, r²SCAN single point with density of states (24 atoms, 10×10×10 k-mesh, 18×18×18 k-mesh for the density of states, spin-polarised): 11 min on 16 vCPUs (AMD EPYC)."]}}